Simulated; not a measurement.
{"formula": "Ba2VN3", "space_group": "Cmce", "property": "point defect", "of": {"defect": "interstitial H"}, "method": {"name": "DD-RSH-CAM supercell at one k-point, with the atoms held where r²SCAN left them after a search in PBEsol, and corrected for its size", "program": "Our DFT code for the hybrid's energies, with VASP 6.6.1 for the search and the defect's orbitals, our DFT code for the band gap and the permittivities, and pydefect 0.10.1 for the correction", "known_error": "Hydrogen's levels were 0.13 eV from measured ones on average in eight semiconductors. Those checks against measurement, and any on this hybrid's levels in the notes, took its energies from VASP, and weren't repeated with our DFT code's, which are used here."}, "notes": ["Charges from +1 to −1 were calculated, in a supercell of 72 atoms whose images lie 10.6 Å apart. There, at one mean-value k-point, away from Γ, VASP relaxed eleven defect structures with PBEsol, and then, with r²SCAN, the best at each charge that the defect held. A relaxation stops, often at its first step in the second functional, once it is predicted to gain under 4 meV more in the first or 8 meV in the second, and that gain is counted. One that runs out of steps may have up to 50 meV left. The size correction (after Kumagai and Oba) uses a static permittivity of 18 to 26 by axis.", "Only its likeliest places were calculated, so a lower one may have been missed. Only the nearest neighbours are listed, so longer bonds may be left out.", "The remaining notes are on the crystal's structure and ground state.", "The gap in r²SCAN is typically 20 to 30% too narrow, by our tests."], "caution": "Some of these results are doubtful; see the notes after them.", "values": {"host_band_gap_eV": 2.85, "stable_charges": [1, 0, -1], "transition_levels": [{"charges": "+1/0", "above_valence_band_eV": 2.1, "below_conduction_band_eV": 0.75}, {"charges": "0/-1", "above_valence_band_eV": 2.25, "below_conduction_band_eV": 0.59}]}, "structure": {"cell": {"a": 5.885, "b": 11.576, "c": 12.998}, "sites": [["Ba", "8f", 0, 0.0558, 0.1456], ["Ba", "8f", 0, 0.1411, 0.5775], ["V", "8f", 0, 0.245, 0.3321], ["N", "8e", 0.25, 0.277, 0.25], ["N", "8f", 0, 0.0961, 0.3658], ["N", "8f", 0, 0.1665, 0.9426]], "relaxed_in": "r²SCAN", "starting_structure": "a calculated one from the Materials Project"}, "ground_state": {"method": "r²SCAN", "program": "our DFT code", "energy_above_hull_meV_per_atom": 0, "magnetic_order": "none"}, "notes_on_the_results": {"notes": ["VASP then ran DD-RSH-CAM on four of the defect's structures and on the perfect cell, with the atoms held. Those are the states that were stable in r²SCAN or might become so, and the hybrid hasn't tested any other charge. The valence-band top is the perfect cell's highest level, moved by r²SCAN's step from its k-point to the true top, and the gap of 2.8 eV is DD-RSH-CAM's by our DFT code. DD-RSH-CAM's share of exact exchange falls from 100% at short range to 16% at long range, which is the inverse of the crystal's electronic permittivity, and is half way between at 0.4 Å. Where a band edge is made of d levels whose shell isn't full, DD-RSH-CAM's gap can be far too wide: by 1 to 3 eV in the monoxides from MnO to NiO (Liu et al., 2020, J. Phys.: Condens. Matter 32, 015502). In our tests it is 0.7 eV too wide in TiO₂, whose shell is empty, and in LiCoO₂, whose cobalt has no moment, it is 6.5 eV where HSE06 gives 4.2. Our DFT code then ran each of VASP's DD-RSH-CAM supercells again, with its own PAW files, starting from VASP's spins, and sought no other spin. The hybrid's energies and forces, the potentials for its size corrections and the perfect cell's levels are all our DFT code's. VASP's runs give only the shapes and heights of the defect's orbitals, which decide whether a state counts, and the atoms' shares of the spin.", "As the Fermi level rises through the gap, the defect's charge goes from +1 to 0, then −1. (+1/0) lies 2.10 eV above the valence-band top and 0.75 eV below the conduction-band bottom. (0/−1) lies 2.25 eV above the valence-band top and 0.59 eV below the conduction-band bottom.", "Counting from the valence-band top, the study from r²SCAN's energies, in HSE06's gap of 2.4 eV, has (+1/−1) at 1.91 eV. That puts (+1/−1) 0.49 eV below HSE06's conduction-band bottom. That study's figures are by VASP.", "At a charge of +1, it has 1 N at 1.04 Å. At a charge of 0, with one unpaired electron and 67% of the atoms' spin on one V, it has 1 N at 1.03 Å. At a charge of −1, it has 4 Ba at 2.40 Å and 4 N at 2.65 to 2.77 Å.", "At a charge of 0, DD-RSH-CAM leaves a force of 2.3 eV/Å, net of any in the perfect cell, on an atom, so that state might gain up to some tenths of an eV by relaxing.", "The charge 0 is stable by only 0.07 eV, which is within this method's error, so it may not be stable at all.", "The remaining notes are on the crystal's structure and ground state.", "Learned potentials relaxed some other structures of this formula and put them higher, and DFT didn't calculate them, so one may still be lower."]}, "run_times": {"this_property": ["Our DFT code, r²SCAN DFPT permittivity and Born charges with their ground state (24 atoms, 48 k-points, further k-points of its own for the field's response): 66 s on 16 vCPUs (AMD EPYC).", "Our DFT code, RPA@r²SCAN dielectric matrix at one q-point with its ground state (24 atoms, 3 k-points, 1,847 empty bands, 150 eV screening cutoff): 92 s on 16 vCPUs (AMD EPYC).", "Our DFT code, DD-RSH-CAM single point (24 atoms, 24 k-points): 3.7 min on 16 vCPUs (AMD EPYC).", "Our DFT code, DD-RSH-CAM's screened stand-in single point with band energies (24 atoms, 24 k-points, bands at 1 k-point): 4.0 min on 16 vCPUs (AMD EPYC).", "Our DFT code, r²SCAN single point (24 atoms, 24 k-points): 13 s on 4 vCPUs (AMD EPYC).", "Our DFT code, HSE06 single point with band energies (24 atoms, 24 k-points, bands at 1 k-point): 3.1 min on 16 vCPUs (AMD EPYC).", "Our DFT code, r²SCAN single point with band energies (24 atoms, 75 k-points, bands at 4 k-points): 8 s on 16 vCPUs (AMD EPYC).", "Our DFT code, r²SCAN DFPT Γ-point phonons, permittivity and Born charges with their ground state (24 atoms, 48 k-points, further k-points of its own for the field's response): 1.9 min on 16 vCPUs (AMD EPYC).", "pydefect, finite-size charge corrections, 18 runs: 2 to 3 s each on 4 vCPUs, summing to 40 s.", "Our DFT code, DD-RSH-CAM single point of a supercell, 5 runs (1 k-point): from 3.7 min (72 atoms) to 40 min (73 atoms, spin-polarised) on 4 vCPUs (Intel Xeon), summing to 84 min.", "Its runs, timed or not, include those on the perfect crystal, and the semilocal search for the defect's structures."]}}